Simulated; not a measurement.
{"formula": "LaFeO4", "space_group": "I4_1/amd", "property": "band gap", "method": {"name": "HSE06, without phonons or spin–orbit coupling", "program": "dft", "known_error": "In our tests on 44 magnetic insulators of 3d metals, HSE06 missed the measured gap, mostly an edge of absorption, by 0.7 eV on average, and was usually too wide."}, "notes": ["The least direct gap is taken within one spin.", "HSE06's band edges were sought on its k-mesh, at points where the ground state's bands lie at or near their edges, and where its own levels pointed to a narrower gap. So a place that symmetry doesn't fix is usually taken from those bands, and is only rough.", "HSE06 can hold up moments and open a false gap in a compound that is really a metal, as many with one d electron or a mixed valence are.", "Coordinates of k are in the reciprocal axes of the conventional cell.", "The remaining notes are on the crystal's structure and ground state.", "r²SCAN+U can choose the wrong magnetic order, or give one to a crystal that really has none."], "caution": "The crystal's structure or ground state is in some doubt; see the notes after the results.", "structure": {"origin_choice": 2, "cell": {"a": 7.383, "c": 6.618}, "sites": [["La", "4a", 0, 0.75, 0.125], ["Fe", "4b", 0, 0.25, 0.375], ["O", "16h", 0, 0.0792, 0.1995]], "relaxed_in": "r²SCAN+U (U = 2.5 eV on Fe)", "starting_structure": "a calculated one from the Alexandria database"}, "values": {"band_gap_eV": 1.7, "gap_type": "indirect", "valence_top_at": "Γ", "conduction_bottom_at": "zone-boundary point k = (0.5, 0.5, 0.5)", "least_direct_gap_eV": 2.04, "least_direct_gap_at": "near k = (0.48, 0.04, 0)", "sizes_of_the_largest_moments_within_atomic_spheres_μB": {"Fe": 2.31}}, "ground_state": {"method": "r²SCAN+U", "program": "dft", "energy_above_hull_meV_per_atom": 204, "band_gap_eV": 0.46, "magnetic_order": "ferromagnetic", "kind_of_order_is_decided_in_this_method": false}, "notes_on_the_results": {"notes": ["Both edges belong to the majority spin.", "The remaining notes are on the crystal's structure and ground state.", "The magnetic order is undecided, since the lowest states are too close to rank with confidence.", "The gap depends on the order: in r²SCAN+U and on the same k-points, another state, with opposed spins and no net moment, has a gap that is 0.37 eV wider."]}, "run_times": {"this_property": ["HSE06 single point with band energies (12 atoms, 45 k-points, bands at 7 k-points, spin-polarised): 25 s on 16 vCPUs (AMD EPYC)."]}}